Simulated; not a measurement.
{"formula": "Ca4IrO6", "space_group": "R-3c", "property": "Raman spectrum", "method": {"name": "harmonic modes at Γ, from force constants by displacements in r²SCAN", "program": "The DFT code, with our own scripts for the modes and their symmetries", "known_error": "In our tests on 8 metals, half of 23 measured Raman lines were met within 2.1%, but three were 13 to 15% off."}, "notes": ["Only a few kinds of bond are examined in naming a mode's motion, so it may also stretch others.", "The lines' areas aren't calculated.", "The magnetic order has less symmetry than the atoms, and the modes are averaged over its domains, so any splitting that it causes is left out.", "Scattering by magnons is left out.", "The k-points can move a metal's low modes far: in our tests a denser mesh raised one by half in one metal, and made a large imaginary one real in another.", "The values leave out spin–orbit coupling.", "The remaining notes are on the crystal's structure and ground state.", "The ground state's two gaps alone don't show whether spin–orbit coupling has inverted the bands.", "Without a U, r²SCAN can turn an insulating oxide or halide with moments into a metal.", "The magnetic orders were compared without spin–orbit coupling, which is strong on Ir, and can change which is lowest.", "r²SCAN can give a metal moments that are too large, or that the real one lacks, and can choose the wrong order."], "caution": "Some of these results are doubtful; see the notes after them.", "values": {"lines_allowed_by_symmetry": 14, "strongest_line_cm-1": null, "strongest_line_percent_of_area": null, "strongest_line_efficiency_1e-9_per_cm_per_sr": null, "total_efficiency_1e-9_per_cm_per_sr": null, "lines": [{"frequency_cm-1": 118, "symmetry": "Eg", "kinetic_energy_and_motion": "Ca 71%, O 29%"}, {"frequency_cm-1": 162, "symmetry": "A1g", "kinetic_energy_and_motion": "Ca 98%"}, {"frequency_cm-1": 174, "symmetry": "Eg", "kinetic_energy_and_motion": "Ca 95%"}, {"frequency_cm-1": 211, "symmetry": "Eg", "kinetic_energy_and_motion": "Ca 82%, O 18%"}, {"frequency_cm-1": 226, "symmetry": "A1g", "kinetic_energy_and_motion": "O 98%; turns IrO₆ groups"}, {"frequency_cm-1": 246, "symmetry": "Eg", "kinetic_energy_and_motion": "O 85%, Ca 15%; turns IrO₆ groups"}, {"frequency_cm-1": 268, "symmetry": "Eg", "kinetic_energy_and_motion": "Ca 85%, O 15%"}, {"frequency_cm-1": 314, "symmetry": "Eg", "kinetic_energy_and_motion": "O 60%, Ca 40%"}, {"frequency_cm-1": 343, "symmetry": "Eg", "kinetic_energy_and_motion": "O 97%; bends IrO₆ groups"}, {"frequency_cm-1": 377, "symmetry": "Eg", "kinetic_energy_and_motion": "O 95%; bends IrO₆ groups"}, {"frequency_cm-1": 436, "symmetry": "A1g", "kinetic_energy_and_motion": "O 100%; bends IrO₆ groups"}, {"frequency_cm-1": 532, "symmetry": "Eg", "kinetic_energy_and_motion": "O 100%; stretches Ir–O antisymmetrically"}, {"frequency_cm-1": 592, "symmetry": "Eg", "kinetic_energy_and_motion": "O 97%; stretches Ir–O antisymmetrically"}, {"frequency_cm-1": 644, "symmetry": "A1g", "kinetic_energy_and_motion": "O 100%; stretches Ir–O symmetrically"}], "optical_modes_by_where_symmetry_allows_them": {"Raman": "4A1g + 10Eg", "infrared": "6A2u + 11Eu", "neither Raman nor infrared": "5A1u + 6A2g"}}, "structure": {"cell": {"a": 9.328, "c": 11.144}, "sites": [["Ca", "6a", 0, 0, 0.25], ["Ca", "18e", 0.3615, 0, 0.25], ["Ir", "6b", 0, 0, 0], ["O", "36f", 0.0321, 0.1918, 0.3959]], "relaxed_in": "r²SCAN", "starting_structure": "a measured one from the Crystallography Open Database"}, "ground_state": {"method": "r²SCAN", "program": "dft", "energy_above_hull_meV_per_atom": 30, "magnetic_order": "ferromagnetic", "kind_of_order_is_decided_in_this_method": false}, "notes_on_the_results": {"notes": ["In r²SCAN the crystal has no gap, so any laser would be in resonance.", "A separate calculation of its harmonic spectrum, by frozen waves, found no imaginary mode at its own wavevectors.", "The remaining notes are on the crystal's structure and ground state.", "The magnetic order is undecided, since the lowest states are too close to rank with confidence.", "A distortion to a lower symmetry strains the crystal by up to 1.0% and shifts atoms by up to 0.03 Å, which is averaged out in the structure that is given."]}, "run_times": {"this_property": ["r²SCAN finite-difference Γ-point phonons with their ground state (22 atoms, 320 k-points, spin-polarised): 82 min on 16 vCPUs (AMD EPYC)."]}}